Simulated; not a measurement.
{"formula": "CuMnNp2O8", "space_group": "Cmmm", "property": "band gap", "method": {"name": "HSE06, without phonons or spin–orbit coupling", "program": "dft", "known_error": "We have no test on such magnets, and in our tests on four magnetic dioxides of actinides HSE06 missed the measured gap by 0.3 eV on average."}, "notes": ["The least direct gap is taken within one spin.", "HSE06 can hold up moments and open a false gap in a compound of more than divalent copper that is really a metal.", "HSE06 with spin–orbit coupling isn't set up here for magnets.", "Spin–orbit coupling, which is left out, splits a partly filled f shell, and may change this gap markedly.", "Coordinates of k are in the reciprocal axes of the conventional cell.", "The remaining notes are on the crystal's structure and ground state.", "r²SCAN binds monovalent Cu in oxides too weakly against divalent Cu and the metal, by about 0.1 eV for each Cu atom in our test against measurement. So it makes Cu₂O unstable against CuO and Cu, though the real one is stable.", "A partly filled 5f shell has several states in r²SCAN, and a calculation can end in one that is up to 0.1 eV per atom above the lowest, with another gap and another ranking of the magnetic orders.", "The ground state's moments on neptunium are the spins alone, without the orbital moments that spin–orbit coupling brings. The real moments on neptunium, and their order, may be quite different, or they may vanish.", "r²SCAN puts the filled 5f levels of neptunium too high and the empty ones too low, which can close a gap, and then makes its magnetic order unreliable.", "Without a U, r²SCAN can turn an insulating oxide or halide with moments into a metal.", "r²SCAN can give a metal moments that are too large, or that the real one lacks, and can choose the wrong order."], "caution": "Some of these results are doubtful; see the notes after them.", "structure": {"cell": {"a": 6.36, "b": 6.526, "c": 7.017}, "sites": [["Cu", "2a", 0, 0, 0], ["Mn", "2d", 0, 0, 0.5], ["Np", "4l", 0, 0.5, 0.2488], ["O", "4g", 0.2964, 0, 0], ["O", "4h", 0.2917, 0, 0.5], ["O", "8n", 0, 0.2007, 0.2632]], "relaxed_in": "r²SCAN", "starting_structure": "a calculated one from the Alexandria database"}, "values": {"band_gap_eV": 0.65, "gap_type": "indirect", "valence_top_at": "zone-boundary point k = (0.5, 0.5, 0.5)", "conduction_bottom_at": "zone-boundary point k = (0, 1, 0.5)", "least_direct_gap_eV": 0.9, "least_direct_gap_at": "zone-boundary point k = (0, 1, 0.5)", "band_gap_with_spin_orbit_eV": null}, "ground_state": {"method": "r²SCAN", "program": "dft", "energy_above_hull_meV_per_atom": 76, "band_gap_eV": 0.0, "band_gap_with_spin_orbit_eV": 0.0, "magnetic_order": "ferrimagnetic"}, "notes_on_the_results": {"notes": ["Both edges belong to the majority spin.", "HSE06's state is the lower of two that were found with the d or f orbitals filled differently, by 3 meV per atom.", "The structure was relaxed as a metal's, since r²SCAN leaves it no gap."]}, "run_times": {"this_property": ["HSE06 single point with band energies, 3 runs (12 atoms, 108 k-points, spin-polarised): from 6.5 min (bands at 7 k-points) to 13 min (bands at 12 k-points) on 16 vCPUs (Intel Xeon), summing to 27 min.", "PBEsol+U single point, 2 runs (12 atoms, 16 k-points, spin-polarised): 11 to 13 s each on 4 vCPUs (Intel Xeon).", "PBEsol+U search for the lowest filling of the orbitals (12 atoms, 16 k-points, spin-polarised, light settings): 98 s on 4 vCPUs (Intel Xeon).", "Together these used 7.5 vCPU-hours."]}}